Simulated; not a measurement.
{"formula": "Zr5TiGa3", "space_group": "P6_3/mcm", "property": "Bader charges", "method": {"name": "r²SCAN, with Bader's analysis of the density", "program": "our DFT code", "known_error": "In our tests on over 100 crystals, our DFT code's and VASP's mean charges of an element differed by 0.01 e in the median, and by about 0.3 e at most, in perchlorates, where our DFT code's match a calculation with all the electrons."}, "notes": ["Sites are numbered by element in the order of the structure's list, and are given only where an element's atoms differ by 0.05 e or more.", "A Bader charge is not an oxidation state: in a salt it's usually smaller, and in an alloy it also counts how the atoms share the space.", "Our own script averages the atoms' charges, and gives any maximum of the density on a bond between two like atoms of a non-metal or metalloid to those atoms.", "Electrons between the atoms, as in an electride, count as an atom's unless the density has a maximum there.", "The remaining notes are on the crystal's structure and ground state.", "r²SCAN can give a metal moments that are too large, or that the real one lacks, and can choose the wrong order."], "values": {"mean_charges_e": {"Zr": 0.86, "Ti": 0.52, "Ga": -1.61}, "charges_of_unlike_sites_e": {"Zr1": 0.7, "Zr2": 0.97}, "mean_basin_volumes_Å3": {"Zr": 17.6, "Ti": 15.8, "Ga": 24.0}}, "structure": {"cell": {"a": 8.353, "c": 5.809}, "sites": [["Zr", "4d", "1/3", "2/3", 0], ["Zr", "6g", 0.3206, 0, 0.25], ["Ti", "2b", 0, 0, 0], ["Ga", "6g", 0.6584, 0, 0.25]], "relaxed_in": "r²SCAN", "starting_structure": "a calculated one from the Alexandria database"}, "ground_state": {"method": "r²SCAN", "program": "our DFT code", "energy_above_hull_meV_per_atom": 47, "magnetic_order": "antiferromagnetic"}, "run_times": {"this_property": ["Our DFT code, r²SCAN single point with Bader charges (36 atoms, 162 k-points, spin-polarised): 2.7 min on 16 vCPUs (Intel Xeon)."]}}